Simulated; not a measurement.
{"formula": "Sc3Au9Zn2", "space_group": "Immm", "property": "optical response and colour of a metal", "method": {"name": "r²SCAN", "program": "dft", "known_error": "In our tests on 21 metals, its reflectance near 633 nm missed the measured one by 4 percentage points in the median, but by 19 to 28 in copper, TiN and AuAl₂, and in an earlier test by 38 in VN."}, "notes": ["The spectrum is that of independent particles, without local fields or spin–orbit coupling. The free electrons' damping isn't calculated, but taken as 0.1 eV. The transitions between bands are smeared by 0.1 eV, and their lifetimes, which would smooth peaks and dips, are left out.", "A reflectance is a flat surface's at normal incidence, and the colour is that of its mirror reflection in daylight. They and ε are means over polarisations. The film is free-standing and has that mean ε, and the sunlight is AM1.5G. The sphere is far smaller than the wavelength, and a value for a range is a mean over photon energy.", "r²SCAN puts the filled d bands of Au too high, so any transitions from them begin too low, in a true metal by some tenths of an eV.", "The lowest plasmon is taken as the first energy at which ε₁ rises through zero with an ε₂ under 2, or under 5 if that zero is sharp. The strongest peak of energy loss can lie far higher. Over 8 eV ε₁ often grazes zero, so the plasmon can be many eV wide, and another zero could have counted. Its energy hasn't been tested against measurement."], "caution": "The crystal's structure or ground state is in some doubt; see the notes after the results.", "structure": {"cell": {"a": 3.531, "b": 11.543, "c": 12.599}, "sites": [["Sc", "2a", 0, 0, 0], ["Sc", "4i", 0, 0, 0.2864], ["Au", "2d", 0.5, 0, 0.5], ["Au", "8l", 0, 0.3151, 0.1589], ["Au", "8l", 0, 0.3768, 0.3732], ["Zn", "4h", 0, 0.1831, 0.5]], "relaxed_in": "r²SCAN", "starting_structure": "a guess, made by putting other elements into a known structure and scaling its cell"}, "values": {"unscreened_plasma_energy_of_free_electrons_eV": 4.2, "least_unscreened_plasma_energy_over_polarisations_eV": 3.7, "polarisation_of_plasmon_and_onset": "along a", "lowest_plasmon_eV": 11.04, "interband_onset_eV": null, "reflectance_percent": {"450 nm": 47, "550 nm": 55, "633 nm": 63, "650 nm": 64}, "permittivity_at_633_nm": {"ε1": -8.3, "ε2": 13}, "interband_ε2": {"0.5 eV": 121, "0.75 eV": 66, "1 eV": 40, "1.25 eV": 29, "1.5 eV": 21, "2 eV": 13, "3 eV": 11, "5 eV": 7.6}, "plasmonic_quality_−ε1/ε2_at_633_nm": 0.62, "colour_CIELAB": {"L*": 79, "a*": 3, "b*": 8, "C*": 9}, "sunlight_absorbed_by_an_opaque_piece_percent": 34, "daylight_through_a_10_nm_film_percent": 34, "width_of_hyperbolic_range_eV": 0.0, "absorption_of_a_small_sphere_in_water_um2_per_um3": {"400 to 700 nm": 21, "700 to 1350 nm": 4.6}, "mean_interband_ε2_from_800_to_2500_nm": 49}, "ground_state": {"method": "r²SCAN", "program": "dft", "energy_above_hull_meV_per_atom": 111, "magnetic_order": "none"}, "notes_on_the_results": {"notes": ["The free electrons' plasma energy is 4.20 eV (4.8 along a, 3.7 along b and 4.1 along c). The plasmon is given for light polarised along a, where the crystal conducts best. That polarisation's ε₁ first rises through zero at 3.40 eV, but with an ε₂ of 8.1 that is too damped to count as a plasmon. The lowest zero that is sharp, or has little loss, is the plasmon at 11.04 eV.", "For light polarised along a, the ε₂ of the transitions between bands is already over 1 at 0.3 eV, the lowest energy that is looked at, so no onset is given. A clear window, in which it stays under 1 just above the plasmon, is looked for only where the plasmon lies under 5 eV.", "At 633 nm, by axis, ε is −2.5 + 15i along a, −11 + 14i along b and −11 + 11i along c. Depending on the polarisation, it reflects 52% along a, 67% along b and 69% along c, a contrast of 17 points.", "The absorption of a small sphere of it in water has no strong, clear peak between 0.5 and 5 eV, but rises to 66 μm² per μm³ by 5 eV. The sphere's plasmon needs ε₁ near −3.5 and a small ε₂.", "From 2.77 eV to 3.33 eV, ε₁ is negative for one polarisation and positive for another, and that is the widest of several such stretches. But to count as hyperbolic it has to be larger in size than ε₂ in both, and no such range is 0.05 eV wide. Within that stretch it comes nearest at 3.04 eV, where ε is −2.3 + 9.9i along a, 2.5 + 11i along b and −2.8 + 11i along c.", "The remaining notes are on the crystal's structure and ground state.", "The crystal's relaxation moved far from the starting structure."]}, "run_times": {"this_property": ["r²SCAN single point with independent-particle optics (14 atoms, 240 k-points, 60-point k-mesh for the optics, 207 bands, k·p interpolation between the k-points): 3.4 min on 4 vCPUs (Intel Xeon)."]}}